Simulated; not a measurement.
{"formula": "GeS2F12", "space_group": "Pnnm", "property": "effective masses", "method": {"name": "r²SCAN+rVV10 without spin–orbit coupling or phonons, as the bare bands' conductivity masses, averaged over each edge's carriers at 300 K", "program": "The DFT code and BoltzTraP2 26.3.1"}, "notes": ["A carrier's mass is the harmonic mean over directions.", "The distance to the next band is the least at one k-point, among the states within 0.1 eV of the edge.", "Spin–orbit coupling splits a degenerate valence top, and can make the holes' density-of-states mass lighter.", "Coordinates of k are in the reciprocal axes of the conventional cell.", "The remaining notes are on the crystal's structure and ground state.", "In a crystal of molecules, the gap in r²SCAN+rVV10 was typically 35 to 45% narrower than by G₀W₀ in our tests."], "values": {"electron_mass_mₑ": 3.2, "electron_masses_by_direction_mₑ": {"along c": 2.0, "along b": 2.4, "along a": 40}, "electron_density_of_states_mass_mₑ": 6.5, "effective_density_of_conduction_states_at_300_K_per_cm3": 4.1e+20, "conduction_bottom_at": "zone-boundary point k = (0.5, 0, 0.5)", "distance_to_the_next_conduction_band_eV": 0.0, "hole_mass_mₑ": 3.5, "hole_masses_by_direction_mₑ": {"along c": 1.6, "along b": 6.5, "along a": 11}, "hole_density_of_states_mass_mₑ": 6.1, "effective_density_of_valence_states_at_300_K_per_cm3": 3.8e+20, "valence_top_at": "zone-boundary point k = (0.5, 0, 0.5)", "distance_to_the_next_valence_band_eV": 0.0}, "structure": {"cell": {"a": 7.355, "b": 9.301, "c": 6.091}, "sites": [["Ge", "2a", 0, 0, 0], ["S", "4g", 0.4173, 0.2609, 0], ["F", "4g", 0.1309, 0.1643, 0], ["F", "4g", 0.3883, 0.6757, 0], ["F", "8h", 0.0476, 0.6527, 0.3126], ["F", "8h", 0.1454, 0.9252, 0.2085]], "relaxed_in": "r²SCAN+rVV10", "starting_structure": "a calculated one from the Materials Project"}, "ground_state": {"method": "r²SCAN+rVV10", "program": "dft", "energy_above_hull_meV_per_atom": 0, "magnetic_order": "none"}, "notes_on_the_results": {"notes": ["Two bands meet at the conduction bottom, to within 5 meV.", "Two bands meet at the valence top, to within 5 meV."], "on_the_method": {"known_error": "We have no test on crystals of molecules or on bands as narrow as its electrons' and holes', whose masses depend strongly on the functional, and whose real carriers often hop as small polarons."}}, "run_times": {"this_property": ["r²SCAN+rVV10 single point with band energies, 5 runs (30 atoms, 24 k-points): from 9 s (bands at 30 k-points) to 40 s (bands at 320 k-points) on 16 vCPUs, summing to 1.9 min.", "BoltzTraP2, band interpolation and Boltzmann transport (30 atoms, 12 bands, 410 irreducible k-points): 5 s on 4 vCPUs (AMD EPYC).", "Together these used 30 vCPU-minutes."]}}